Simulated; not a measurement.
{"formula": "Ti3Si", "space_group": "I4/mmm", "property": "Bader charges", "method": {"name": "r²SCAN, with Bader's analysis of the density", "program": "our DFT code", "known_error": "In our tests on over 100 crystals, our DFT code's and VASP's mean charges of an element differed by 0.01 e in the median, and by about 0.3 e at most, in perchlorates, where our DFT code's match a calculation with all the electrons."}, "notes": ["A Bader charge is not an oxidation state: in a salt it's usually smaller, and in an alloy it also counts how the atoms share the space.", "Our own script averages the atoms' charges, and gives any maximum of the density on a bond between two like atoms of a non-metal or metalloid to those atoms.", "Electrons between the atoms, as in an electride, count as an atom's unless the density has a maximum there."], "values": {"mean_charges_e": {"Ti": 0.61, "Si": -1.84}, "mean_basin_volumes_Å3": {"Ti": 13.2, "Si": 23.0}}, "structure": {"cell": {"a": 3.84, "c": 8.476}, "sites": [["Ti", "2a", 0, 0, 0], ["Ti", "4d", 0, 0.5, 0.25], ["Si", "2b", 0, 0, 0.5]], "relaxed_in": "r²SCAN", "starting_structure": "a calculated one from the Open Quantum Materials Database"}, "ground_state": {"method": "r²SCAN", "program": "our DFT code", "energy_above_hull_meV_per_atom": 100, "magnetic_order": "none"}, "notes_on_the_results": {"notes": ["The remaining notes are on the crystal's structure and ground state.", "Another structure of this formula, one from the Materials Project in space group P4_2/n, lies 91 meV per atom below the crystal."]}, "run_times": {"this_property": ["Our DFT code, r²SCAN single point with Bader charges (4 atoms, 3,456 k-points): 26 s on 4 vCPUs (Intel Xeon)."]}}